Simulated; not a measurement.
{"formula": "BiIrO4", "space_group": "C2/c", "property": "altermagnetism and spin splitting", "method": {"name": "r²SCAN", "program": "dft", "known_error": "Its classing of a given order agreed with a second analysis for all 137 antiferromagnets in our tests, so it is as sure as the calculated order and structure."}, "notes": ["These values belong to the calculated collinear order, which may well not be the real one, and another order would have others.", "The values leave out spin–orbit coupling.", "The remaining notes are on the crystal's structure and ground state.", "Without a U, r²SCAN can turn an insulating oxide or halide with moments into a metal.", "The magnetic orders were compared without spin–orbit coupling, which is strong on Ir, and can change which is lowest.", "r²SCAN can give a metal moments that are too large, or that the real one lacks, and can choose the wrong order."], "structure": {"cell": {"a": 11.893, "b": 4.845, "c": 5.355, "beta": 106.6}, "sites": [["Bi", "4e", 0, 0.2502, 0.25], ["Ir", "4c", 0.25, 0.25, 0], ["O", "8f", 0.0963, 0.4066, 0.9657], ["O", "8f", 0.1874, 0.05, 0.6735]], "relaxed_in": "r²SCAN", "starting_structure": "a calculated one from the Open Quantum Materials Database"}, "values": {"is_altermagnet": false, "largest_spin_moment_within_a_sphere_μB": 0.53, "best_other_order_less_best_altermagnet_meV_per_magnetic_atom": -7.6}, "ground_state": {"method": "r²SCAN", "program": "dft", "energy_above_hull_meV_per_atom": 7, "magnetic_order": "antiferromagnetic"}, "notes_on_the_results": {"notes": ["In the calculated order, spins are opposed in half of the Ir–Ir pairs at 3.61 Å and in none at 4.85 Å. The real crystal's pattern can be another.", "It isn't an altermagnet, since a translation takes one spin's atoms to the other's, which makes the two spins' bands the same at every k-point. Of the orders that were searched, the best altermagnet lies 7.6 meV per Ir higher. That compares the best order of each sort on the structure and k-points of the search's rougher runs, and so leaves out what each gains by relaxing.", "The remaining notes are on the crystal's structure and ground state.", "Spin–orbit coupling takes the ground state's density of states at the Fermi level from 0.28 to 0.41 per eV per atom."]}}